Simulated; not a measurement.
{"formula": "La2Pt3CuSb4", "space_group": "P-4m2", "property": "Bader charges", "method": {"name": "r²SCAN, with Bader's analysis of the density", "program": "our DFT code", "known_error": "In our tests on over 100 crystals, our DFT code's and VASP's mean charges of an element differed by 0.01 e in the median, and by about 0.3 e at most, in perchlorates, where our DFT code's match a calculation with all the electrons."}, "notes": ["Sites are numbered by element in the order of the structure's list, and are given only where an element's atoms differ by 0.05 e or more.", "A Bader charge is not an oxidation state: in a salt it's usually smaller, and in an alloy it also counts how the atoms share the space.", "Our own script averages the atoms' charges, and gives any maximum of the density on a bond between two like atoms of a non-metal or metalloid to those atoms.", "Electrons between the atoms, as in an electride, count as an atom's unless the density has a maximum there.", "The values leave out spin–orbit coupling."], "structure": {"cell": {"a": 4.673, "c": 10.437}, "sites": [["La", "2g", 0, 0.5, 0.2377], ["Pt", "1a", 0, 0, 0], ["Pt", "2g", 0, 0.5, 0.6242], ["Cu", "1b", 0.5, 0.5, 0], ["Sb", "1c", 0.5, 0.5, 0.5], ["Sb", "1d", 0, 0, 0.5], ["Sb", "2g", 0, 0.5, 0.8752]], "relaxed_in": "r²SCAN", "starting_structure": "a calculated one from the Alexandria database"}, "values": {"mean_charges_e": {"La": 1.63, "Pt": -1.21, "Cu": -0.12, "Sb": 0.12}, "charges_of_unlike_sites_e": {"Pt1": -1.16, "Pt2": -1.24, "Sb1": 0.32, "Sb2": 0.32, "Sb3": -0.08}, "mean_basin_volumes_Å3": {"La": 23.2, "Pt": 24.7, "Cu": 15.9, "Sb": 22.9}}, "ground_state": {"method": "r²SCAN", "program": "our DFT code", "energy_above_hull_meV_per_atom": 66, "magnetic_order": "none"}, "run_times": {"this_property": ["Our DFT code, r²SCAN single point with Bader charges (10 atoms, 384 k-points): 51 s on 4 vCPUs (AMD EPYC)."]}}